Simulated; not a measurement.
{"material": "Ag(001) on VSi₂(11−21) (C40 structure)", "family": "metal films on silicides and a germanide", "design": {"metal": "Ag(001)", "substrate": "VSi2(11-21)"}, "interface": "Ag(001) on VSi₂(11−21) (C40 structure)", "metal_structure": "fcc", "model": "A clean film on a clean face, at 0 K. It is strained to a common cell with at least six of its atoms to a layer, and never to a smaller one or a multiple of that, even where the two lattices match, so it usually meets the face at many different sites. The work of adhesion is the work to part them, or twice the metal's surface energy if that is less. The contact angle follows from it by the Young–Dupré equation.", "method": "r²SCAN+rVV10 with PAW at 450 eV, in the DFT code. The learned potential PET-MAD searched for the face's reconstruction and the film's placing, and DFT relaxed the lowest that it found, with the ceramic's lower half held and the film's outer layers rigid. There is no dipole correction. Each material's crystal and surface energy, and an insulator's band edges, were calculated once beforehand, and aren't among this design's timed runs.", "check_against_measurements": {"summary": "No measurement of wetting was found for these crystals, so the values are unchecked. On insulating oxides and halides, the same method's changes were 0.73 J/m² off, against 0.84 for predicting none.", "properties": {}}, "known_limit": "The work to part is the strained film's, while the metal's surface energy is the unstrained one. The contact angle, the cap on the work of adhesion and any interface energy therefore mix the two, and may be biased where the strain changes the film's area by over 5%, as it does in this cell. The size of that bias wasn't calculated.", "warnings": ["To fit the cell, the film is strained by over 7% in one direction, far more than a thick film would hold. The work to part is that strained film's, while the metal's surface energy, which sets the contact angle and caps the work of adhesion, is the unstrained one."], "work_of_adhesion_J_per_m2": 1.98, "work_to_part_J_per_m2": 1.98, "work_to_part_before_sides_relax_J_per_m2": 2.08, "work_to_part_by_PET_MAD_J_per_m2": 1.77, "given_back_as_sides_relax_J_per_m2": {"film": 0.06, "ceramic": 0.05}, "contact_angle_degrees": 58, "metal_surface_energy_J_per_m2": 1.29, "ceramic_surface_energy_mean_of_both_faces_J_per_m2": 2.32, "first_layer_above_highest_ceramic_atom_angstrom": 2.07, "first_layer_to_nearest_ceramic_atom": {"Ag–Si": {"least_angstrom": 2.5, "mean_angstrom": 2.66, "film_atoms": 12, "film_atoms_near_the_least": 11, "near_means_within_angstrom": 0.35}, "Ag–V": {"least_angstrom": 2.63, "mean_angstrom": 2.98, "film_atoms": 12, "film_atoms_near_the_least": 6, "near_means_within_angstrom": 0.35}}, "in_the_top_angstrom_of_a_cell_of_the_bare_face": "6 Si and 3 V", "area_angstrom2": 105.1, "film_principal_strains": [0.0981, -0.0391], "angle_as_laid_between_film_shortest_in_plane_bond_and_face_shortest_repeat_degrees": 10.9, "k_mesh": [3, 2, 1], "crystals": ["VSi₂ is indexed in P6422, with a = 4.522 Å, c = 6.320 Å, as DFT relaxed it. It started from the Crystallography Open Database's entry 1532198, which PET-MAD relaxed first."], "structure_relaxed_by_PET_MAD": {"cell_angstrom": [[-3.947, 6.765, 0.0], [-11.596, -6.765, 0.0], [0.0, 0.0, 26.287]], "elements": ["Si", "Si", "V", "V", "Si", "Si", "Si", "Si", "Si", "Si", "V", "V", "Si", "Si", "V", "V", "Si", "Si", "Si", "Si", "V", "V", "Si", "Si", "V", "V", "Si", "Si", "Si", "Si", "Si", "Si", "V", "V", "Si", "Si", "Si", "Si", "V", "V", "Si", "Si", "V", "V", "Si", "Si", "Si", "Si", "Si", "Si", "V", "V", "Si", "Si", "Si", "Si", "V", "V", "Si", "Si", "Si", "Si", "Si", "Si", "V", "V", "Si", "Si", "V", "V", "Si", "Si", "Ag", "Ag", "Ag", "Ag", "Ag", "Ag", "Ag", "Ag", "Ag", "Ag", "Ag", "Ag", "Ag", "Ag", "Ag", "Ag", "Ag", "Ag", "Ag", "Ag", "Ag", "Ag", "Ag", "Ag", "Ag", "Ag", "Ag", "Ag", "Ag", "Ag", "Ag", "Ag", "Ag", "Ag", "Ag", "Ag", "Ag", "Ag", "Ag", "Ag", "Ag", "Ag", "Ag", "Ag", "Ag", "Ag", "Ag", "Ag"], "positions_angstrom": [[-12.929, -2.202, 5.5], [-5.158, -2.202, 5.5], [-11.576, -4.466, 5.677], [-7.751, 2.3, 5.677], [-6.424, 0.088, 5.608], [-14.196, 0.088, 5.608], [-5.365, 2.958, 5.838], [-9.19, -3.808, 5.838], [-3.981, 0.429, 5.809], [-11.753, 0.429, 5.809], [-10.551, -1.728, 5.96], [-6.726, 5.037, 5.96], [-2.337, 2.41, 6.171], [-10.108, 2.41, 6.171], [-3.665, 4.673, 6.332], [-7.49, -2.092, 6.332], [-1.036, 0.085, 6.147], [-8.808, 0.085, 6.147], [-6.421, 1.513, 7.633], [-10.246, -5.252, 7.633], [-12.912, -0.741, 7.686], [-5.14, -0.741, 7.686], [-11.612, -2.975, 7.723], [-7.787, 3.79, 7.723], [-4.032, 2.134, 7.926], [-11.804, 2.134, 7.926], [-10.503, -0.155, 7.974], [-2.732, -0.155, 7.974], [-9.24, -2.354, 8.036], [-5.415, 4.411, 8.036], [-3.702, 6.17, 8.348], [-7.526, -0.596, 8.348], [-1.056, 1.651, 8.372], [-8.827, 1.651, 8.372], [-2.356, 3.898, 8.396], [-6.181, -2.867, 8.396], [-11.581, -1.469, 9.77], [-3.806, -1.469, 9.783], [-10.26, -3.726, 9.82], [-6.432, 3.037, 9.825], [-5.119, 0.838, 9.838], [-12.898, 0.826, 9.811], [-9.211, -0.876, 10.208], [-5.387, 5.886, 10.203], [-4.045, 3.594, 10.159], [-7.87, -3.152, 10.168], [-2.744, 1.412, 10.124], [-10.528, 1.417, 10.11], [-12.644, -3.594, 10.442], [-8.824, 3.171, 10.444], [-13.971, -1.346, 10.497], [-6.177, -1.345, 10.525], [-11.335, -5.875, 10.516], [-7.496, 0.883, 10.531], [-5.058, 2.326, 12.081], [-8.88, -4.509, 11.996], [-3.778, 0.06, 11.893], [-11.597, 0.051, 11.841], [-10.276, -2.18, 11.968], [-6.458, 4.555, 11.998], [-1.45, 0.718, 12.342], [-9.27, 0.679, 12.315], [-4.041, 5.006, 12.342], [-7.826, -1.675, 12.333], [-2.663, 2.917, 12.221], [-10.484, 2.882, 12.199], [-6.174, 0.248, 12.564], [-14.043, 0.184, 12.543], [-11.275, -4.312, 12.499], [-7.54, 2.406, 12.5], [-12.66, -2.068, 12.572], [-4.84, -2.092, 12.607], [-7.744, 0.063, 14.531], [-9.445, 3.445, 14.745], [-10.618, 0.766, 14.539], [-11.278, -2.106, 14.66], [-12.393, 3.858, 14.46], [-13.522, 1.203, 14.746], [-14.449, -1.709, 14.636], [-15.407, -4.508, 14.658], [-16.49, 1.806, 14.769], [-17.368, -0.99, 14.465], [-6.547, 2.974, 14.847], [-8.665, 6.301, 14.671], [-5.658, 1.177, 16.747], [-7.655, 4.641, 16.747], [-8.559, 1.725, 16.71], [-9.5, -1.034, 16.618], [-10.603, 5.173, 16.663], [-11.499, 2.347, 16.699], [-12.422, -0.486, 16.692], [-13.405, -3.258, 16.748], [-14.42, 2.934, 16.704], [-15.373, 0.067, 16.699], [-16.303, -2.686, 16.7], [-18.289, 0.62, 16.708], [-7.59, 0.093, 18.749], [-9.563, 3.476, 18.749], [-10.509, 0.657, 18.749], [-11.455, -2.162, 18.749], [-12.483, 4.039, 18.749], [-13.429, 1.22, 18.749], [-14.375, -1.598, 18.749], [-15.321, -4.417, 18.749], [-16.348, 1.784, 18.749], [-17.294, -1.035, 18.749], [-6.644, 2.912, 18.749], [-8.618, 6.294, 18.749], [-5.657, 1.22, 20.786], [-7.631, 4.603, 20.786], [-8.577, 1.784, 20.786], [-9.523, -1.034, 20.786], [-10.55, 5.167, 20.786], [-11.496, 2.348, 20.786], [-12.442, -0.471, 20.786], [-13.388, -3.29, 20.786], [-14.416, 2.912, 20.786], [-15.361, 0.093, 20.786], [-16.307, -2.726, 20.786], [-18.281, 0.657, 20.786]]}, "structure_relaxed_by_DFT": {"cell_angstrom": [[-3.947, 6.765, 0.0], [-11.596, -6.765, 0.0], [0.0, 0.0, 26.287]], "elements": ["Si", "Si", "V", "V", "Si", "Si", "Si", "Si", "Si", "Si", "V", "V", "Si", "Si", "V", "V", "Si", "Si", "Si", "Si", "V", "V", "Si", "Si", "V", "V", "Si", "Si", "Si", "Si", "Si", "Si", "V", "V", "Si", "Si", "Si", "Si", "V", "V", "Si", "Si", "V", "V", "Si", "Si", "Si", "Si", "Si", "Si", "V", "V", "Si", "Si", "Si", "Si", "V", "V", "Si", "Si", "Si", "Si", "Si", "Si", "V", "V", "Si", "Si", "V", "V", "Si", "Si", "Ag", "Ag", "Ag", "Ag", "Ag", "Ag", "Ag", "Ag", "Ag", "Ag", "Ag", "Ag", "Ag", "Ag", "Ag", "Ag", "Ag", "Ag", "Ag", "Ag", "Ag", "Ag", "Ag", "Ag", "Ag", "Ag", "Ag", "Ag", "Ag", "Ag", "Ag", "Ag", "Ag", "Ag", "Ag", "Ag", "Ag", "Ag", "Ag", "Ag", "Ag", "Ag", "Ag", "Ag", "Ag", "Ag", "Ag", "Ag"], "positions_angstrom": [[-12.929, -2.202, 5.5], [-5.158, -2.202, 5.5], [-11.576, -4.466, 5.677], [-7.751, 2.3, 5.677], [-6.424, 0.088, 5.608], [-14.196, 0.088, 5.608], [-5.365, 2.958, 5.838], [-9.19, -3.808, 5.838], [-3.981, 0.429, 5.809], [-11.753, 0.429, 5.809], [-10.551, -1.728, 5.96], [-6.726, 5.037, 5.96], [-2.337, 2.41, 6.171], [-10.108, 2.41, 6.171], [-3.665, 4.673, 6.332], [-7.49, -2.092, 6.332], [-1.036, 0.085, 6.147], [-8.808, 0.085, 6.147], [-6.421, 1.513, 7.633], [-10.246, -5.252, 7.633], [-12.912, -0.741, 7.686], [-5.14, -0.741, 7.686], [-11.612, -2.975, 7.723], [-7.787, 3.79, 7.723], [-4.032, 2.134, 7.926], [-11.804, 2.134, 7.926], [-10.503, -0.155, 7.974], [-2.732, -0.155, 7.974], [-9.24, -2.354, 8.036], [-5.415, 4.411, 8.036], [-3.702, 6.17, 8.348], [-7.526, -0.596, 8.348], [-1.056, 1.651, 8.372], [-8.827, 1.651, 8.372], [-2.356, 3.898, 8.396], [-6.181, -2.867, 8.396], [-11.584, -1.476, 9.78], [-3.8, -1.479, 9.79], [-10.264, -3.722, 9.838], [-6.434, 3.04, 9.837], [-5.11, 0.835, 9.842], [-12.9, 0.822, 9.812], [-9.224, -0.894, 10.248], [-5.398, 5.869, 10.23], [-4.043, 3.591, 10.182], [-7.868, -3.148, 10.186], [-2.75, 1.422, 10.145], [-10.536, 1.42, 10.128], [-12.648, -3.587, 10.424], [-8.831, 3.173, 10.428], [-13.975, -1.341, 10.476], [-6.169, -1.339, 10.521], [-11.351, -5.868, 10.506], [-7.507, 0.884, 10.514], [-5.051, 2.316, 12.097], [-8.892, -4.522, 11.992], [-3.788, 0.048, 11.884], [-11.614, 0.046, 11.827], [-10.273, -2.192, 12.018], [-6.436, 4.543, 12.057], [-1.458, 0.689, 12.348], [-9.275, 0.665, 12.312], [-4.004, 5.001, 12.349], [-7.787, -1.69, 12.33], [-2.624, 2.911, 12.238], [-10.46, 2.86, 12.224], [-6.185, 0.263, 12.511], [-14.051, 0.203, 12.492], [-11.305, -4.298, 12.483], [-7.553, 2.417, 12.482], [-12.66, -2.048, 12.528], [-4.834, -2.09, 12.565], [-7.736, 0.104, 14.515], [-9.446, 3.431, 14.718], [-10.619, 0.733, 14.531], [-11.29, -2.156, 14.645], [-12.411, 3.865, 14.44], [-13.488, 1.216, 14.705], [-14.389, -1.712, 14.635], [-15.414, -4.542, 14.639], [-16.495, 1.777, 14.747], [-17.37, -1.007, 14.503], [-6.536, 2.983, 14.842], [-8.673, 6.283, 14.65], [-5.687, 1.153, 16.674], [-7.653, 4.636, 16.689], [-8.572, 1.726, 16.653], [-9.502, -1.051, 16.558], [-10.623, 5.159, 16.595], [-11.491, 2.352, 16.622], [-12.414, -0.486, 16.624], [-13.396, -3.276, 16.679], [-14.414, 2.913, 16.648], [-15.364, 0.06, 16.629], [-16.272, -2.688, 16.634], [-18.308, 0.613, 16.651], [-7.593, 0.085, 18.626], [-9.566, 3.467, 18.626], [-10.512, 0.648, 18.626], [-11.458, -2.17, 18.626], [-12.486, 4.031, 18.626], [-13.432, 1.212, 18.626], [-14.378, -1.607, 18.626], [-15.324, -4.425, 18.626], [-16.351, 1.776, 18.626], [-17.297, -1.043, 18.626], [-6.647, 2.904, 18.626], [-8.621, 6.286, 18.626], [-5.66, 1.212, 20.663], [-7.634, 4.595, 20.663], [-8.58, 1.776, 20.663], [-9.526, -1.043, 20.663], [-10.553, 5.158, 20.663], [-11.499, 2.34, 20.663], [-12.445, -0.479, 20.663], [-13.391, -3.298, 20.663], [-14.419, 2.904, 20.663], [-15.364, 0.085, 20.663], [-16.311, -2.734, 20.663], [-18.284, 0.648, 20.663]]}, "run_times": ["search of a film's placings with PET-MAD (120 atoms): 69 s on 16 vCPUs (AMD EPYC).", "r²SCAN+rVV10 relaxation of a slab, 5 runs (48 to 120 atoms): 90 to 158 s each on 16 vCPUs (AMD EPYC, Intel Xeon)."]}